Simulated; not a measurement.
{"fragment": "HCl", "formula": "HCl", "covered_by": "Cl*, 6 in the cell, or 5.3 a nm²", "face": "Mo(110)", "about": "Part of a network of reactions for the thermal atomic layer deposition of Mo on itself. The slab was cut from the crystal at rev-vdW-DF2's lattice (a = 3.149 Å), and is 6.7 Å thick, with its lowest 50% of atoms held. In rev-vdW-DF2's tests of this slab with Cl, CO and an adatom, a finer k-mesh than the energies' moved an energy of adsorption by up to 0.03 eV (1.5%), a wider cell (where the site was the same) by 0.02 eV (0.8%), and more held layers by 0.02 eV (0.9%), where the percentages are of those energies' mean size. ", "method": "Plane-wave PAW DFT in our DFT code. rev-vdW-DF2 made the structures and vibrations, from starts that learned potentials proposed, and r²SCAN+rVV10, optB88-vdW and RPBE are single points on those structures. optB88-vdW is close kin to rev-vdW-DF2, so their agreement shows little. RPBE has no dispersion, so it binds large fragments too weakly, to the slab and to each other. A star marks what is adsorbed. Energies are electronic, with no zero-point energy unless they say so. PET-MAD ran with D3 dispersion. The slab is Mo64, with its lowest 32 atoms held, in a cell of 1.12 nm² by 25 Å, with a dipole correction. Its k-mesh is 2×2 shifted for structures and 3×3 for energies, which are extrapolated from a Gaussian smearing of 0.2 eV. Each energy had a search for lower electronic states. rev-vdW-DF2's also tested for a magnet, and the other methods have spin only where it found one. In a bond or a structure the slab's atoms are marked (s) and the layer's (l), and z is from the slab's highest atom under the layer alone. Atoms count as bonded within 1.22 times the sum of their covalent radii plus 0.1 Å, and hollows of different stacking aren't told apart. Wavenumbers are with the slab held still, so by the reduced mass the stretch of a bond to one of its atoms is too low, by up to about half where that atom is much the lighter. The layer is held still too, so the stretch of a heavy atom's bond to one of its light atoms can be several times too low. The layer's copies are spectators, and whatever the equation names is added to them. Every structure has that same count, which stay whole on the slab but are arranged anew, and its energy is taken against the layer alone, as its own search arranged it, which needn't be the lowest way. What is added can squeeze the spectators into the rest of a small cell, which can cost more than on a wide face at this coverage. Only a metal atom that is added, bare or in a complex, may bond to spectators, and not if one of its ligands is their like. Any other bond to one counts as another species, and so as another step. Whether such a layer would form, or last at a process's temperature, isn't tested here.", "the_layer_alone_in_rev-vdW-DF2": {"copies_by_their_bonds": {"Cl to 3 Mo": 6}}, "known_errors": ["Against 9 binding energies of H, O and small molecules on Ru, Rh and Ir, derived from measurements, the mean absolute error was 0.33 eV (29% of the mean size) in rev-vdW-DF2, 0.49 (43%) in r²SCAN+rVV10, 0.33 (29%) in optB88-vdW and 0.29 (25%) in RPBE. In rev-vdW-DF2, all of them were too strong. RPBE's error is mostly that of NH₃ and two alkanes, which it binds too weakly or not at all. In rev-vdW-DF2, 7 differences between them of over 0.2 eV (0.61 on average) were 25% off, and 100% had the right sign. So rev-vdW-DF2 missed our pass mark (0.2 eV and 25%, with differences under 50% off and 85% right in sign). Trends between faces are barely tested. No measured case had a halogen, a precursor or a large ligand, or was on Mo or a compound.", "That check is of clean faces. Among spectators only two values were checked, water's binding among O on Ru and CO's barrier to burning among O on Rh (with 0.44 of a layer, against the measured 0.5), and the mean absolute error was 0.18 eV (20% of the mean size) in rev-vdW-DF2, 0.33 (37%) in r²SCAN+rVV10, 0.18 (21%) in optB88-vdW and 0.27 (30%) in RPBE. These are too few for a pass.", "A lower arrangement may exist. A fragment that is no step's reactant has seldom had such a start.", "Of 161 random states and tops on covered faces, a search twice as long from another seed found one lower by over 0.1 eV for 29 (18%), by 1.12 eV at most, and only a higher one for 25. It found one for 1 of the 2 that had none.", "In 14 random cases with no spin in the narrower cells, VASP's r²SCAN+rVV10 gave the saddles' heights over their two ends within 0.008 eV of this program's on average (1.0% of their mean size), and 0.04 eV at worst."], "search": "The learned potential PET-MAD relaxed 56 starts, and then 32 changes to the lowest. One more had DFT's state on the clean face, held while the spectators settled. Some were set aside, as it broke up (23 starts). Another learned potential relaxed the lowest again. DFT relaxed 6 of the proposed structures.", "reaction": "HCl(g) → HCl*", "its_energy_eV": {"covered": {"rev-vdW-DF2": -0.28, "r²SCAN+rVV10": -0.34, "optB88-vdW": -0.31, "RPBE": 0.27, "range": "0.61 eV, 203% of their mean size (0.06 eV without RPBE)", "signs": "differ, but only by RPBE's"}, "clean": {"rev-vdW-DF2": -0.36, "r²SCAN+rVV10": -0.43, "optB88-vdW": -0.37, "RPBE": 0.06}}, "rise_from_the_clean_face_eV": {"rev-vdW-DF2": 0.08, "r²SCAN+rVV10": 0.09, "optB88-vdW": 0.06, "RPBE": 0.21, "range": "0.15 eV, 136% of their mean size (0.03 eV without RPBE)", "signs": "agree"}, "in_rev-vdW-DF2": {"bonded": "Cl to 1 Mo", "bonded_on_the_clean_face": "Cl to 1 Mo", "bonds_to_the_slab_Å": {"Cl1–Mo(s)": [2.63]}, "own_bonds_Å": {"Cl1–H2": 1.37}, "bader_charge_e": -0.05, "bader_charges_e": {"Cl1": -0.4, "H2": 0.35}, "work_function_eV": {"the_layer_alone": 4.61, "with_it": 4.53}, "wavenumbers_cm-1": "69 141 159 538 624 1888", "to_the_nearest_spectators_Å": ["H2–Cl(l) 1.89", "Cl1–Cl(l) 3.50", "Cl1–Cl(l) 3.82"], "structure_Å": "Cl1 0.00 0.00 2.53; H2 -0.17 -1.35 2.66; Mo(s) 0.14 -0.19 -0.09; Cl(l) -0.31 -3.14 2.07; Cl(l) 3.11 1.43 1.83; Cl(l) -1.95 3.21 1.84"}, "doubts": ["Some of these results are doubtful; see the notes after them."], "notes_on_the_results": {"doubts": ["In rev-vdW-DF2 1 of 6 starts of HCl* didn't stay as they were. The lowest of those became Cl* + H*, 0.03 eV above the given state, which may be short-lived.", "In rev-vdW-DF2 4 of 5 starts of HCl* on the clean face didn't stay as they were. The lowest of those became Cl* + H*, 2.54 eV below the given state, which may be short-lived."]}, "run_times": ["a search for a fragment's layers with the learned potential PET-MAD (80 atoms): 1,005 s on 16 vCPUs (AMD EPYC).", "anneals by molecular dynamics, and relaxations with a learned potential, and not DFT (70 atoms): 75 s on one shared H100.", "relaxations with a learned potential, and not DFT, 2 runs (70 to 72 atoms): 1 to 2 s each on one shared H100.", "rev-vdW-DF2 relaxation of a slab in our DFT code, 10 runs (70 to 72 atoms): 36 to 371 s each on 16 vCPUs (AMD EPYC, Intel Xeon).", "rev-vdW-DF2 single point on a slab in our DFT code, with a search for lower electronic states, 5 runs (70 to 72 atoms): 19 to 254 s each on 16 vCPUs (AMD EPYC).", "a search for a fragment's poses with the learned potential PET-MAD (66 atoms): 84 s on 16 vCPUs (AMD EPYC).", "a search for a fragment's poses among spectators with the learned potential PET-MAD (72 atoms): 148 s on 16 vCPUs (AMD EPYC).", "a search for spectators' places around a held fragment with the learned potential PET-MAD (72 atoms): 55 s on 16 vCPUs (AMD EPYC).", "r²SCAN+rVV10 single point on a slab in our DFT code, with a search for lower electronic states, 2 runs (70 to 72 atoms): 121 to 131 s each on 16 vCPUs (AMD EPYC).", "optB88-vdW single point on a slab in our DFT code, with a search for lower electronic states, 2 runs (70 to 72 atoms): 42 to 43 s each on 16 vCPUs (AMD EPYC).", "RPBE single point on a slab in our DFT code, with a search for lower electronic states, 2 runs (70 to 72 atoms): 31 to 38 s each on 16 vCPUs (AMD EPYC).", "rev-vdW-DF2 force constants of an adsorbate by finite differences in our DFT code (72 atoms): 134 s on 16 vCPUs (AMD EPYC)."]}